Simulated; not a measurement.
{"formula": "Ti2MoC3", "space_group": "Pnma", "property": "electric field gradients and quadrupole couplings", "method": {"name": "r²SCAN", "program": "dft", "known_error": "In our tests on 74 crystals, 83 quadrupole couplings of various elements lay typically 10% from the measured ones, and within 25% four times in five, though small ones can be far off."}, "notes": ["The gradients are for atoms at rest. Vzz is the tensor's principal value of largest size. A coupling is the size of eQVzz/h, for the isotope's tabulated quadrupole moment Q (Stone, IAEA, INDC(NDS)-0833, 2021). A site's number counts its element's sites in the structure's order."], "caution": "Some of these results are doubtful; see the notes after them.", "structure": {"cell": {"a": 6.128, "b": 4.327, "c": 9.186}, "sites": [["Ti", "4c", 0.1211, 0.25, 0.249], ["Ti", "4c", 0.1261, 0.25, 0.5808], ["Mo", "4c", 0.1311, 0.25, 0.9067], ["C", "4c", 0.3733, 0.25, 0.4156], ["C", "4c", 0.3756, 0.25, 0.0835], ["C", "4c", 0.3762, 0.25, 0.7495]], "relaxed_in": "r²SCAN", "starting_structure": "a calculated one from the Alexandria database"}, "values": {"sites": {"Ti1": {"Vzz_1e21_V_per_m2": -0.71, "asymmetry": 0.3, "Vzz_axis": "at 52° to its shortest bond (to C)", "isotope": "49Ti", "quadrupole_coupling_size_MHz": 4.24, "highest_NQR_line_MHz": 0.901}, "Ti2": {"Vzz_1e21_V_per_m2": 1.08, "asymmetry": 0.4, "Vzz_axis": "at 24° to its shortest bond (to C)", "isotope": "49Ti", "quadrupole_coupling_size_MHz": 6.47, "highest_NQR_line_MHz": 1.36}, "Mo": {"Vzz_1e21_V_per_m2": -3.84, "asymmetry": 0.51, "isotope": "95Mo", "quadrupole_coupling_size_MHz": 2.04, "highest_NQR_line_MHz": 0.585}, "C1": {"Vzz_1e21_V_per_m2": 0.51, "asymmetry": 0.09}, "C2": {"Vzz_1e21_V_per_m2": 0.22, "asymmetry": 0.06}, "C3": {"Vzz_1e21_V_per_m2": -0.77, "asymmetry": 0.13}}}, "ground_state": {"method": "r²SCAN", "program": "dft", "energy_above_hull_meV_per_atom": 78, "magnetic_order": "none"}, "notes_on_the_results": {"notes": ["At Mo, C1, C2 and C3, a coarser mesh of k-points may change the gradient by up to a quarter, or by 0.04 × 10²¹ V/m² where it is small.", "The remaining notes are on the crystal's structure and ground state.", "The crystal lies 78 meV per atom above another structure of this formula, one from our own calculations in space group P6_3/mmc."]}, "run_times": {"this_property": ["r²SCAN single point with electric field gradients, 2 runs (24 atoms): 17 s (360 k-points) and 23 s (770 k-points) on 16 vCPUs (AMD EPYC)."]}}